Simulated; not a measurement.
{"formula": "EuCu2SiS4", "space_group": "I-42m", "property": "band gap", "method": {"name": "HSE06, without phonons or spin–orbit coupling", "program": "our DFT code", "known_error": "In our tests on three rock-salt chalcogenides of divalent europium, HSE06's gap was 1 to 1.5 eV narrower than the measured one, and we have no test on its other compounds."}, "notes": ["With divalent europium this gap depends on the code: VASP's is usually about 0.3 eV narrower than our DFT code's.", "HSE06 with spin–orbit coupling isn't set up here for magnets.", "Coordinates of k are in the reciprocal axes of the conventional cell.", "The remaining notes are on the crystal's structure and ground state.", "r²SCAN can make the volume of a compound of divalent Eu 5% too small.", "r²SCAN puts europium's filled 4f states too high, so the real gap may be much wider than r²SCAN's.", "r²SCAN can choose the wrong magnetic order, or give one to a crystal that really has none."], "caution": "The crystal's structure or ground state is in some doubt; see the notes after the results.", "values": {"band_gap_eV": 2.2, "gap_type": "direct", "valence_top_at": "zone-boundary point k = (0, 0, 1)", "conduction_bottom_at": "zone-boundary point k = (0, 0, 1)", "least_direct_gap_eV": 2.2, "band_gap_with_spin_orbit_eV": null}, "measured": ["Measured on EuCu2SiS4 (P3121): band gap 2.36 eV."], "structure": {"cell": {"a": 6.195, "c": 8.073}, "sites": [["Eu", "2a", 0, 0, 0], ["Cu", "4d", 0, 0.5, 0.25], ["Si", "2b", 0, 0, 0.5], ["S", "8i", 0.1968, 0.1968, 0.3461]], "relaxed_in": "r²SCAN", "starting_structure": "a calculated one from the Alexandria database"}, "ground_state": {"method": "r²SCAN", "program": "our DFT code", "energy_above_hull_meV_per_atom": 28, "band_gap_eV": 0.76, "magnetic_order": "ferromagnetic", "kind_of_order_is_decided_in_this_method": false}, "notes_on_the_results": {"notes": ["Both edges belong to the majority spin.", "The remaining notes are on the crystal's structure and ground state.", "The magnetic order is undecided, since the lowest states are too close to rank with confidence.", "The gap depends on the order: in r²SCAN and on the same k-points, another state, with opposed spins and no net moment, has a gap that is 0.08 eV wider."]}, "run_times": {"this_property": ["Our DFT code, HSE06 single point with band energies (8 atoms, 75 k-points, bands at 5 k-points, spin-polarised): 34 s on 16 vCPUs (Intel Xeon)."]}}